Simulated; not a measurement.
{"formula": "ScTiFeCo", "space_group": "F-43m", "property": "magnetocrystalline anisotropy and orbital moments", "method": {"name": "r²SCAN with spin–orbit coupling, in the projected form, by second variation, summed by tetrahedra", "program": "dft", "known_error": "On 20 ferromagnetic metals in our tests, given their measured structures and orders, it had the measured easy direction for 16 and the anisotropy constant within a factor of two for 10, but another order can reverse its sign. r²SCAN has no unique form for spins that can tilt. On 60 random magnets with small cells, in the DFT code but with smearing, older PAW data and coarser k-meshes, the spin–orbit part in its multicollinear form, which we trust less, differed from the projected form's by a median of 21%, and had the other sign for 6. In the projected form, second variation came within 10% of self-consistent runs for 56 of the 58 of those that had both."}, "notes": ["The anisotropy is for 0 K, and includes the dipolar energy. We haven't tested the orbital moments against measurements.", "The remaining notes are on the crystal's structure and ground state.", "r²SCAN puts the magnetic metals Cr, Fe and Co too low in energy beside many of their compounds, so one that has been made can seem unstable, most of all where that element is among its competing phases.", "r²SCAN can give a metal moments that are too large, or that the real one lacks, and can choose the wrong order."], "caution": "The crystal's structure or ground state is in some doubt; see the notes after the results.", "values": {"anisotropy_constant_MJ_per_m3": -0.3, "anisotropy_energy_meV_per_magnetic_atom": -0.052, "easy_plane_at_right_angles_to": "c", "direction_is_clear_of_the_k_point_error": true, "orbital_moments_μB": {"spins along c": {"Fe": 0.018, "Co": 0.039}, "spins along a": {"Fe": 0.021, "Co": 0.039}}}, "structure": {"cell": {"a": 6.08}, "sites": [["Sc", "4a", 0, 0, 0], ["Ti", "4b", 0.5, 0.5, 0.5], ["Fe", "4c", 0.25, 0.25, 0.25], ["Co", "4d", 0.75, 0.75, 0.75]], "relaxed_in": "r²SCAN", "starting_structure": "a calculated one from the Alexandria database"}, "ground_state": {"method": "r²SCAN", "program": "dft", "energy_above_hull_meV_per_atom": 115, "magnetic_order": "antiferromagnetic"}, "notes_on_the_results": {"notes": ["In the calculated order, spins are opposed in 1/3 of the Co–Fe pairs at 3.04 Å and in 2/3 of the Co–Co pairs at 4.30 Å. The real crystal's pattern can be another.", "Spin–orbit coupling is added to the collinear state by second variation. In r²SCAN the spin moments within atomic spheres are Fe ±1.20, Co ±1.13 μB. The magnetic atoms are taken to be those of Fe and Co.", "The spins lie in the plane at right angles to c. Along c they cost 0.052 meV per magnetic atom more, so K = −0.299 MJ/m³, to within about 0.005 from the k-points and how they are summed. The order has less symmetry than the crystal, and this is for the domain whose spins are reversed by the shortest step along [011] and kept by that along [110].", "In meV per magnetic atom, the energy along a less that along c is made of −0.042 from spin–orbit coupling in second variation with smearing, +0.000 from removing the smearing and −0.010 from the dipolar fields between the atoms (without a sample's shape). Half the change in each element's spin–orbit energy is Sc +0.004, Ti +0.009, Fe −0.037, Co −0.017. That splits what two elements cause together equally between them, and would add up to the first part if second order were exact.", "Orbital moments are means over a site's atoms, projected on orthogonalised (Löwdin) atomic orbitals, in second variation, and positive where parallel to the atom's spin.", "The dipolar part is summed over the spin density of the run without spin–orbit coupling. It leaves out each atom's field on itself, taking an atom to be all the points that lie nearest to it. With touching spheres as the atoms, it would be −0.008 meV per magnetic atom, in place of −0.010.", "In its projected form, r²SCAN sees the spin density only along the direction that is being tested, so a tilt of the spins away from that direction has no exchange field.", "The finest k-mesh has 3,456 points. The directions' energies are summed on it by tetrahedra, which have no smearing but converge more slowly with the k-mesh. The density, the spin and orbital moments and the elements' shares have a Gaussian smearing of 0.1 eV. The PAW data and the cutoff, of 561 eV, are the defaults of the DFT code.", "The remaining notes are on the crystal's structure and ground state.", "In its magnetic order, a distortion strains the crystal by up to 1.0%, which is averaged out in the structure that is given."]}, "run_times": {"this_property": ["r²SCAN single point (8 atoms, 432 k-points, spin-polarised): 76 s on 4 vCPUs (Intel Xeon).", "NumPy and SciPy, dipolar sum over the spin density: 8 s on 4 vCPUs (Intel Xeon).", "r²SCAN single point with force-theorem magnetic anisotropy, continued from the converged state (8 atoms, 432 k-points, 3,456-point k-mesh for the non-self-consistent bands, spin-polarised): 7.6 min on 4 vCPUs (Intel Xeon).", "Together these used 36 vCPU-minutes."]}}